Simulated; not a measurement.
{"formula": "MgBe2S3", "space_group": "Cc", "property": "quasiparticle band gap", "method": {"name": "G₀W₀ from r²SCAN, without phonons or spin–orbit coupling", "program": "dft", "known_error": "In our tests on 44 semiconductors without heavy atoms, none an oxide, G₀W₀ from r²SCAN missed the measured band gap by 0.15 eV on average, and was more often too wide."}, "notes": ["Excitons absorb light below this gap: by some tens of meV in a covalent semiconductor, by up to several tenths of an eV in an oxide, and by 1 to 4 eV where molecular ions or separate groups, such as NO₂⁻ or VO₄³⁻, hold them.", "The DFT code gives the quasiparticle levels, and our own scripts extrapolate them in plane waves and k-points and interpolate them onto a denser mesh of k-points.", "Coordinates of k are in the reciprocal axes of the conventional cell."], "structure": {"cell": {"a": 6.264, "b": 10.977, "c": 6.203, "beta": 108.31}, "sites": [["Mg", "4a", 0, 0.0883, 0], ["Be", "4a", 0.0028, 0.4168, 0.994], ["Be", "4a", 0.4956, 0.243, 0.9931], ["S", "4a", 0.3538, 0.3978, 0.0944], ["S", "4a", 0.3583, 0.2302, 0.627], ["S", "4a", 0.4072, 0.0803, 0.1303]], "relaxed_in": "r²SCAN", "starting_structure": "a calculated one from the Alexandria database"}, "values": {"band_gap_eV": 4.95, "gap_type": "indirect", "valence_top_at": "Γ", "conduction_bottom_at": "zone-boundary point k = (0, 1, 0)", "least_direct_gap_eV": 5.22, "least_direct_gap_at": "zone-boundary point k = (0, 1, 0)", "numerical_error_eV": 0.07, "quasiparticle_weight_at_valence_top": 0.8, "quasiparticle_weight_at_conduction_bottom": 0.83, "gap_between_the_same_states_in_r²SCAN_eV": 3.6, "gap_between_the_same_states_with_bare_exchange_eV": 10.1}, "ground_state": {"method": "r²SCAN", "program": "dft", "energy_above_hull_meV_per_atom": 66, "band_gap_eV": 3.61, "magnetic_order": "none"}, "notes_on_the_results": {"notes": ["On 48 k-points, with the screening and the empty bands cut off at 100 eV, G₀W₀'s gap is an unconverged 4.65 eV. Extrapolating the mesh, from 24 and 48 points, changes that by −0.01 eV. Extrapolating the basis, by runs with harder PAW files and cutoffs of up to 260 eV on a coarser mesh, and by a remainder that is fitted to higher cutoffs in small cells, changes it by +0.30 eV. The numerical error is about ±0.07 eV, mostly from the basis."]}, "run_times": {"this_property": ["G₀W₀@r²SCAN quasiparticle energies with their ground state, 4 runs (12 atoms): from 9 s (3 k-points, 492 bands, 100 eV screening cutoff) to 49 s (24 k-points, 492 bands, 100 eV screening cutoff) on 4 vCPUs (AMD EPYC), summing to 1.8 min.", "G₀W₀@r²SCAN quasiparticle energies with their ground state, 2 runs (12 atoms): 25 s (3 k-points, 1,964 bands, 260 eV screening cutoff) and 38 s (48 k-points, 492 bands, 100 eV screening cutoff) on 16 vCPUs (AMD EPYC).", "r²SCAN single point with band energies (12 atoms, 60 k-points, bands at 20 k-points): 13 s on 4 vCPUs (AMD EPYC).", "Together these used 25 vCPU-minutes."]}}